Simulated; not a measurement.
{"series": "Wet etching by HF, with 1 further water molecule: MH₂ with two M′H₃ groups, one of which leaves", "what_changes": "the elements M and M′", "about": "These values are gathered from the members' own records, and the series may have further members that aren't given here. A pair of members is compared in the methods that have both. The methods disagree on it if two put it in opposite orders, each by more than any stated margin, and it's otherwise too close to tell if one is within that margin. Signs are counted likewise. A percentage is null where the mean size is within the margin. Agreement between methods doesn't show that they're right.", "quantities": [{"quantity": "the free-energy barrier at 25 °C, in kJ/mol, as the largest rise from the separate reactants, their complex or an intermediate", "methods_and_checks": ["Each cluster is a free molecule, whose name gives the bond that breaks after a dash, or as atoms 1 and 2 of its SMILES, and one step's rate isn't a film's etch rate. The functionals' values are def2-TZVPD single points by PySCF 2.15.1, in SMD water unless another continuum is named, on B3LYP-D4's structures, which a learned potential proposed, and with B3LYP-D4's vibrations. Any CCSD(T) is Psi4 1.11's DLPNO, with MP2's correction to the basis limit and ωB97M-V's solvation. The separate reactants are the cluster alone, and the etchant with its waters, each at 1 mol/L but for water, which is pure. Every method's barrier is along the path whose top is the lowest found by ωB97M-V, though it may start from a minimum beside that path, and every method's highest free energy is on that same path, which needn't be the lowest by the other methods. These calculations missed their check against measurements. ωB97M-V's barriers are 13 kJ/mol (17%) off on average for molecules in water, and order 49 of 53 clearly different pairs rightly, but its differences are about as far off as the measured ones are large. Against films' etch rates it's 27 kJ/mol (30%) off for Si, Ge and their compounds, and 44 (54%) too low for metals' oxides. It orders only 24 of 35 clear pairs of films rightly, and wrongly makes nitride faster than silica in dilute HF, and Ge slower than Si in H₂O₂."], "members": [{"member": "SiH₂(SiH₃)–SiH₃", "note": "Associative. Its record lists a doubt.", "ωB97M-V": 149.2, "PBE0-D3(BJ)": 155.2, "r²SCAN-D4": 149.6, "LC-ωPBE-D3(BJ)": 162.5, "CCSD(T)": 165.9, "ωB97M-V in C-PCM": 176.1}, {"member": "SiH₂(GeH₃)–GeH₃", "note": "Associative. Its record lists a doubt.", "ωB97M-V": 133.9, "PBE0-D3(BJ)": 139.1, "r²SCAN-D4": 133.3, "LC-ωPBE-D3(BJ)": 153.2, "CCSD(T)": 145.7, "ωB97M-V in C-PCM": 161.7}, {"member": "GeH₂(GeH₃)–GeH₃", "note": "Direct.", "ωB97M-V": 201.1, "PBE0-D3(BJ)": 199.4, "r²SCAN-D4": 189.5, "LC-ωPBE-D3(BJ)": 203.0, "ωB97M-V in C-PCM": 226.5}], "agreement": {"margin": 4.0, "all methods": {"on_each_member's_sign": {"agree": 3, "disagree": 0}, "on_each_pair's_order": {"agree": 3, "disagree": 0}}, "PBE0-D3(BJ) against ωB97M-V": {"on_each_member's_sign": {"agree": 3, "disagree": 0}, "on_each_pair's_order": {"agree": 3, "disagree": 0}, "mean_difference": 3.17, "mean_absolute_difference_as_percent_of_the_mean_size": 2.7, "mean_absolute_difference_in_changes_between_members_as_percent_of_their_mean_size": 11.5}, "r²SCAN-D4 against ωB97M-V": {"on_each_member's_sign": {"agree": 3, "disagree": 0}, "on_each_pair's_order": {"agree": 3, "disagree": 0}, "mean_difference": -3.93, "mean_absolute_difference_as_percent_of_the_mean_size": 2.6, "mean_absolute_difference_in_changes_between_members_as_percent_of_their_mean_size": 17.9}, "LC-ωPBE-D3(BJ) against ωB97M-V": {"on_each_member's_sign": {"agree": 3, "disagree": 0}, "on_each_pair's_order": {"agree": 3, "disagree": 0}, "mean_difference": 11.5, "mean_absolute_difference_as_percent_of_the_mean_size": 7.1, "mean_absolute_difference_in_changes_between_members_as_percent_of_their_mean_size": 25.9}, "ωB97M-V in C-PCM against ωB97M-V": {"on_each_member's_sign": {"agree": 3, "disagree": 0}, "on_each_pair's_order": {"agree": 3, "disagree": 0}, "mean_difference": 26.7, "mean_absolute_difference_as_percent_of_the_mean_size": 16.5, "mean_absolute_difference_in_changes_between_members_as_percent_of_their_mean_size": 3.6}, "CCSD(T) against ωB97M-V": {"on_each_member's_sign": {"agree": 2, "disagree": 0}, "on_each_pair's_order": {"agree": 1, "disagree": 0}, "mean_difference": 14.2, "mean_absolute_difference_as_percent_of_the_mean_size": 10.1, "mean_absolute_difference_in_changes_between_members_as_percent_of_their_mean_size": 32.0}}}, {"quantity": "the path's highest free energy above the separate reactants at 25 °C, in kJ/mol", "methods_and_checks": ["Each cluster is a free molecule, whose name gives the bond that breaks after a dash, or as atoms 1 and 2 of its SMILES, and one step's rate isn't a film's etch rate. The functionals' values are def2-TZVPD single points by PySCF 2.15.1, in SMD water unless another continuum is named, on B3LYP-D4's structures, which a learned potential proposed, and with B3LYP-D4's vibrations. Any CCSD(T) is Psi4 1.11's DLPNO, with MP2's correction to the basis limit and ωB97M-V's solvation. The separate reactants are the cluster alone, and the etchant with its waters, each at 1 mol/L but for water, which is pure. Every method's barrier is along the path whose top is the lowest found by ωB97M-V, though it may start from a minimum beside that path, and every method's highest free energy is on that same path, which needn't be the lowest by the other methods. These calculations missed their check against measurements. ωB97M-V's barriers are 13 kJ/mol (17%) off on average for molecules in water, and order 49 of 53 clearly different pairs rightly, but its differences are about as far off as the measured ones are large. Against films' etch rates it's 27 kJ/mol (30%) off for Si, Ge and their compounds, and 44 (54%) too low for metals' oxides. It orders only 24 of 35 clear pairs of films rightly, and wrongly makes nitride faster than silica in dilute HF, and Ge slower than Si in H₂O₂."], "members": [{"member": "SiH₂(SiH₃)–SiH₃", "ωB97M-V": 149.2, "PBE0-D3(BJ)": 155.2, "r²SCAN-D4": 149.6, "LC-ωPBE-D3(BJ)": 162.5, "CCSD(T)": 165.9, "ωB97M-V in C-PCM": 176.1}, {"member": "SiH₂(GeH₃)–GeH₃", "ωB97M-V": 133.9, "PBE0-D3(BJ)": 139.1, "r²SCAN-D4": 133.3, "LC-ωPBE-D3(BJ)": 153.2, "CCSD(T)": 145.7, "ωB97M-V in C-PCM": 161.7}, {"member": "GeH₂(GeH₃)–GeH₃", "ωB97M-V": 201.1, "PBE0-D3(BJ)": 199.4, "r²SCAN-D4": 189.5, "LC-ωPBE-D3(BJ)": 203.0, "ωB97M-V in C-PCM": 226.5}], "agreement": {"margin": 4.0, "all methods": {"on_each_member's_sign": {"agree": 3, "disagree": 0}, "on_each_pair's_order": {"agree": 3, "disagree": 0}}, "PBE0-D3(BJ) against ωB97M-V": {"on_each_member's_sign": {"agree": 3, "disagree": 0}, "on_each_pair's_order": {"agree": 3, "disagree": 0}, "mean_difference": 3.17, "mean_absolute_difference_as_percent_of_the_mean_size": 2.7, "mean_absolute_difference_in_changes_between_members_as_percent_of_their_mean_size": 11.5}, "r²SCAN-D4 against ωB97M-V": {"on_each_member's_sign": {"agree": 3, "disagree": 0}, "on_each_pair's_order": {"agree": 3, "disagree": 0}, "mean_difference": -3.93, "mean_absolute_difference_as_percent_of_the_mean_size": 2.6, "mean_absolute_difference_in_changes_between_members_as_percent_of_their_mean_size": 17.9}, "LC-ωPBE-D3(BJ) against ωB97M-V": {"on_each_member's_sign": {"agree": 3, "disagree": 0}, "on_each_pair's_order": {"agree": 3, "disagree": 0}, "mean_difference": 11.5, "mean_absolute_difference_as_percent_of_the_mean_size": 7.1, "mean_absolute_difference_in_changes_between_members_as_percent_of_their_mean_size": 25.9}, "ωB97M-V in C-PCM against ωB97M-V": {"on_each_member's_sign": {"agree": 3, "disagree": 0}, "on_each_pair's_order": {"agree": 3, "disagree": 0}, "mean_difference": 26.7, "mean_absolute_difference_as_percent_of_the_mean_size": 16.5, "mean_absolute_difference_in_changes_between_members_as_percent_of_their_mean_size": 3.6}, "CCSD(T) against ωB97M-V": {"on_each_member's_sign": {"agree": 2, "disagree": 0}, "on_each_pair's_order": {"agree": 1, "disagree": 0}, "mean_difference": 14.2, "mean_absolute_difference_as_percent_of_the_mean_size": 10.1, "mean_absolute_difference_in_changes_between_members_as_percent_of_their_mean_size": 32.0}}}, {"quantity": "the free energy of the whole reaction with the neutral reagent, between separate molecules with no explicit water at 25 °C, in kJ/mol", "methods_and_checks": ["Each cluster is a free molecule, whose name gives the bond that breaks after a dash, or as atoms 1 and 2 of its SMILES, and one step's rate isn't a film's etch rate. The functionals' values are def2-TZVPD single points by PySCF 2.15.1, in SMD water unless another continuum is named, on B3LYP-D4's structures, which a learned potential proposed, and with B3LYP-D4's vibrations. Any CCSD(T) is Psi4 1.11's DLPNO, with MP2's correction to the basis limit and ωB97M-V's solvation. The separate reactants are the cluster alone, and the etchant with its waters, each at 1 mol/L but for water, which is pure.", "Against eight measured equilibria, ωB97M-V's net reactions are 28 kJ/mol (109%) too favourable for the four in which HF replaces a borate's OH, and 6 (47%) off on average for the rest.", "Against the NBS tables (Wagman et al., J. Phys. Chem. Ref. Data 11, Suppl. 2, 1982), ωB97M-V in SMD hydrates a lone HF 14 kJ/mol (43%) too weakly, and a water 4 kJ/mol (16%) too strongly, which by itself makes the side with HF too high."], "members": [{"member": "SiH₂(SiH₃)–SiH₃", "ωB97M-V": -104.9, "PBE0-D3(BJ)": -81.4, "r²SCAN-D4": -97.3, "LC-ωPBE-D3(BJ)": -89.7, "CCSD(T)": -98.3, "ωB97M-V in C-PCM": -106.2}, {"member": "SiH₂(GeH₃)–GeH₃", "ωB97M-V": -91.7, "PBE0-D3(BJ)": -72.5, "r²SCAN-D4": -87.4, "LC-ωPBE-D3(BJ)": -81.4, "CCSD(T)": -86.2, "ωB97M-V in C-PCM": -91.9}, {"member": "GeH₂(SiH₃)–SiH₃", "ωB97M-V": -35.2, "PBE0-D3(BJ)": -17.0, "r²SCAN-D4": -30.0, "LC-ωPBE-D3(BJ)": -25.3, "CCSD(T)": -23.0, "ωB97M-V in C-PCM": -32.1}, {"member": "GeH₂(GeH₃)–GeH₃", "ωB97M-V": -25.9, "PBE0-D3(BJ)": -11.1, "r²SCAN-D4": -23.6, "LC-ωPBE-D3(BJ)": -20.6, "CCSD(T)": -14.6, "ωB97M-V in C-PCM": -20.6}], "agreement": {"margin": 4.0, "all methods": {"on_each_member's_sign": {"agree": 4, "disagree": 0}, "on_each_pair's_order": {"agree": 6, "disagree": 0}}, "PBE0-D3(BJ) against ωB97M-V": {"on_each_member's_sign": {"agree": 4, "disagree": 0}, "on_each_pair's_order": {"agree": 6, "disagree": 0}, "mean_difference": 18.9, "mean_absolute_difference_as_percent_of_the_mean_size": 29.4, "mean_absolute_difference_in_changes_between_members_as_percent_of_their_mean_size": 9.2}, "r²SCAN-D4 against ωB97M-V": {"on_each_member's_sign": {"agree": 4, "disagree": 0}, "on_each_pair's_order": {"agree": 6, "disagree": 0}, "mean_difference": 4.85, "mean_absolute_difference_as_percent_of_the_mean_size": 7.5, "mean_absolute_difference_in_changes_between_members_as_percent_of_their_mean_size": 5.7}, "LC-ωPBE-D3(BJ) against ωB97M-V": {"on_each_member's_sign": {"agree": 4, "disagree": 0}, "on_each_pair's_order": {"agree": 6, "disagree": 0}, "mean_difference": 10.2, "mean_absolute_difference_as_percent_of_the_mean_size": 15.8, "mean_absolute_difference_in_changes_between_members_as_percent_of_their_mean_size": 10.3}, "CCSD(T) against ωB97M-V": {"on_each_member's_sign": {"agree": 4, "disagree": 0}, "on_each_pair's_order": {"agree": 6, "disagree": 0}, "mean_difference": 8.9, "mean_absolute_difference_as_percent_of_the_mean_size": 13.8, "mean_absolute_difference_in_changes_between_members_as_percent_of_their_mean_size": 8.4}, "ωB97M-V in C-PCM against ωB97M-V": {"on_each_member's_sign": {"agree": 4, "disagree": 0}, "on_each_pair's_order": {"agree": 6, "disagree": 0}, "mean_difference": 1.72, "mean_absolute_difference_as_percent_of_the_mean_size": 3.8, "mean_absolute_difference_in_changes_between_members_as_percent_of_their_mean_size": 7.9}}}]}